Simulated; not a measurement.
{"formula": "V6SiC3", "space_group": "P2_1/m", "property": "relaxed structure and formation energy", "method": {"name": "r²SCAN", "program": "dft", "known_error": "On alloys and other crystals with few anions or none in our tests, it missed measured formation enthalpies by 0.05 eV per atom and volumes by 1.5% on average. Its competing phases and elements may have used any of our builds. Put on one zero, their energies agreed within 0.13 meV per atom in nine of ten, but about one magnetic run in fifty ended in another state."}, "notes": ["A learned potential took the relaxation's first steps, and DFT finished it. No distortion of lower symmetry was looked for, except any that an order of spins or orbitals brings, so the crystal may be unstable against one.", "The hull is built from a list of measured and predicted phases of these elements, in the same method. Most of those were relaxed by a learned potential and then loosely by DFT, which in a few left the potential's cell as it was.", "In our tests the cohesive energies of 22 transition metals missed by 0.4 eV per atom on average, and a compound carries its elements' errors in proportion.", "The states at the Fermi level are averaged over about 0.1 eV.", "A label such as V1 counts that element's sites, in the structure's order.", "The formation energy is relative to bcc V, diamond Si and graphite.", "Our list of phases has no other structure of this formula, so none was compared."], "values": {"formation_energy_eV_per_atom": -0.548, "energy_above_hull_meV_per_atom": 91, "cohesive_energy_eV_per_atom": 6.1, "band_gap_eV": 0.0, "states_at_fermi_level_per_eV_per_atom": 0.54, "unenhanced_sommerfeld_coefficient_mJ_per_K2_per_mol_of_atoms": 1.28, "density_g_per_cm3": 5.68, "volume_Å3_per_atom": 10.81, "magnetic_order": "none", "dimensions_of_bonding": 3, "is_polar": false, "nearest_neighbours_Å": {"V–C": 2.02, "V–Si": 2.39}, "neighbours": {"V1": "4 C (2 at 2.03, 1 at 2.12 and 1 at 2.16 Å) and 10 V at 2.55 to 3.17 Å", "V2": "4 C (2 at 2.03 and 2 at 2.08 Å) and 13 V at 2.74 to 3.17 Å", "V3": "2 C at 2.12 Å (90° apart), 3 Si (1 at 2.39 and 2 at 2.49 Å) and 9 V at 2.59 to 3.25 Å", "V4": "3 C (2 at 2.03 and 1 at 2.06 Å), 2 Si at 2.42 Å and 10 V at 2.71 to 2.99 Å", "V5": "3 C (2 at 2.02 and 1 at 2.20 Å), 1 Si at 2.55 Å and 10 V at 2.55 to 3.07 Å", "V6": "3 C (2 at 2.03 and 1 at 2.17 Å), 2 Si at 2.48 Å and 10 V at 2.67 to 2.99 Å", "Si": "8 V at 2.39 to 2.55 Å", "C1 and C2": "6 V at 2.02 to 2.12 Å [CV₆ octahedron, angles 80 to 100°]", "C3": "7 V at 2.03 to 2.20 Å"}, "shortest_distances_of_other_pairs_Å": {"Si–Si": 2.99}, "lowest_mixture_of_other_formulas": [{"formula": "V3SiC", "space_group": "Pnma", "share_of_atoms": 0.5, "formation_energy_eV_per_atom": -0.657, "structure_is_by_analogy": true}, {"formula": "V6C5", "space_group": "P3_112", "share_of_atoms": 0.275, "formation_energy_eV_per_atom": -0.662, "structure_is_from": "the Materials Project"}, {"formula": "V2C", "space_group": "Pnma", "share_of_atoms": 0.225, "formation_energy_eV_per_atom": -0.572, "structure_is_by_analogy": true}], "energy_above_that_mixture_meV_per_atom": 91}, "structure": {"cell": {"a": 8.692, "b": 2.986, "c": 8.789, "beta": 108.61}, "sites": [["V", "2e", 0.012, 0.25, 0.3831], ["V", "2e", 0.1171, 0.25, 0.9517], ["V", "2e", 0.3478, 0.25, 0.533], ["V", "2e", 0.5802, 0.25, 0.9209], ["V", "2e", 0.7053, 0.25, 0.2477], ["V", "2e", 0.8049, 0.25, 0.7442], ["Si", "2e", 0.4335, 0.25, 0.2997], ["C", "2e", 0.039, 0.25, 0.152], ["C", "2e", 0.3421, 0.25, 0.9162], ["C", "2e", 0.8335, 0.25, 0.5075]], "relaxed_in": "r²SCAN", "before_relaxation": {"source": "a calculated one from the Alexandria database", "space_group": "P2_1/m", "cell": {"a": 8.746, "b": 2.996, "c": 8.845, "beta": 108.56}, "sites": [["V", "2e", 0.012, 0.25, 0.3828], ["V", "2e", 0.1165, 0.25, 0.9514], ["V", "2e", 0.3476, 0.25, 0.5324], ["V", "2e", 0.5797, 0.25, 0.9211], ["V", "2e", 0.7053, 0.25, 0.2463], ["V", "2e", 0.8051, 0.25, 0.7435], ["Si", "2e", 0.4336, 0.25, 0.2994], ["C", "2e", 0.0395, 0.25, 0.1522], ["C", "2e", 0.342, 0.25, 0.9167], ["C", "2e", 0.8328, 0.25, 0.5066]]}}, "notes_on_the_results": {"notes": ["Through its 2 to 4 C, each V shares edges with 1 to 5 V, and corners with 9 to 14 V (V–C–V 72 to 180°). That count leaves out Si.", "The V₂C in the mixture lies 9 meV per atom below a measured form, which is in space group Pbcn (COD 1533881).", "No lower state came from starting with parallel or opposed spins."]}, "run_times": {"relaxation_and_ground_state": ["The learned potential PET-OMat, first guess at the structure, which DFT may not use (20 atoms): 11 s on 4 vCPUs (AMD EPYC).", "r²SCAN single point, 4 runs (20 atoms, spin-polarised): from 23 s (48 k-points) to 55 s (144 k-points, light settings) on 4 vCPUs, summing to 2.5 min.", "r²SCAN single point, 19 runs (20 atoms): from 8 s to 31 s (both of those: 144 k-points, spin-polarised, light settings) on 16 vCPUs (AMD EPYC), summing to 5.5 min.", "r²SCAN relaxation (20 atoms, 192 k-points, 6 steps): 15 s on 16 vCPUs (AMD EPYC).", "r²SCAN single point with band energies (20 atoms, 210 k-points, bands at 306 k-points): 19 s on 16 vCPUs (AMD EPYC).", "Together these used 1.8 vCPU-hours."]}}